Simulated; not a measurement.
{"formula": "CaTaO2N", "space_group": "Pmc2_1", "property": "second-order optical susceptibility", "method": {"name": "r²SCAN perturbation theory to third order, for the electrons at low frequency with the ions held", "program": "The DFT code, with our own scripts for the figures over directions", "known_error": "In our tests on 17 crystals with gaps over 1.5 eV in r²SCAN, a main entry was typically 15% from the one measured with infrared light and at worst 3 times it, in NaNO₂, and small entries were far rougher."}, "notes": ["The response has local fields but no excitons, and keeps r²SCAN's own gap, which is about 2.0 eV on its k-mesh, though a mesh can miss the band edges.", "d is half of χ⁽²⁾, in Voigt's notation with x, y and z along a, b and c. Symmetry, and Kleinman's at low frequency, gives the entries that aren't listed, and all change sign in the inverted crystal.", "A powder's d is Kurtz and Perry's root mean square over orientations, which ignores phase matching. The largest d is a size, without its sign.", "Miller's ratio is the powder's d over the cube of the mean linear susceptibility.", "The values leave out spin–orbit coupling.", "The remaining notes are on the crystal's structure and ground state.", "The gap in r²SCAN is typically 20 to 30% too narrow, by our tests."], "caution": "The crystal's structure or ground state is in some doubt; see the notes after the results.", "structure": {"cell": {"a": 7.788, "b": 5.559, "c": 5.667}, "sites": [["Ca", "2a", 0, 0.2352, 0], ["Ca", "2b", 0.5, 0.2565, 0.0825], ["Ta", "4c", 0.2543, 0.2645, 0.5469], ["O", "2a", 0, 0.329, 0.5475], ["O", "2b", 0.5, 0.1531, 0.5026], ["O", "4c", 0.2034, 0.0378, 0.2348], ["N", "4c", 0.2953, 0.4643, 0.8154]], "relaxed_in": "r²SCAN", "starting_structure": "a calculated one from the Materials Project"}, "values": {"powder_d_pm_per_V": 12.8, "largest_d_with_pump_and_harmonic_polarised_alike_pm_per_V": 26.2, "light_polarised_for_that_d": "along c", "d_pm_per_V": {"d33": -26.2, "d32": -4.02, "d31": -3.56}, "refractive_indices_for_light_polarised": {"along a": 2.265, "along b": 2.435, "along c": 2.688}, "miller_ratio_pm_per_V": 0.097}, "ground_state": {"method": "r²SCAN", "program": "dft", "energy_above_hull_meV_per_atom": 1, "magnetic_order": "none"}, "notes_on_the_results": {"notes": ["The remaining notes are on the crystal's structure and ground state.", "Learned potentials relaxed some other structures of this formula and put them higher, and DFT didn't calculate them, so one may still be lower."]}, "run_times": {"this_property": ["r²SCAN DFPT Raman tensors and χ⁽²⁾ with their ground state (20 atoms, 48 k-points, 245-point k-mesh for the density and further k-points of its own for the field's response): 12 min on 16 vCPUs (Intel Xeon)."]}}